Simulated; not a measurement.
{"formula": "Ag3Sn2Si3P6", "space_group": "I-43m", "property": "point defect", "of": {"defect": "Se on P's site"}, "method": {"name": "r²SCAN supercell at one k-point, searched from several starting structures in PBEsol, corrected for its size, and set against HSE06's band edges", "program": "VASP 6.6.1, with our DFT code for the band edges and the permittivity, and pydefect 0.10.1 for the correction", "known_error": "Twenty donors' levels were 0.15 eV from measured ones on average, but the seven deeper than 0.1 eV were 0.4 off and the worst 1.4; formation energies were 0.5 eV off for Schottky and Frenkel pairs, nearly all in halides, and a like calculation of neutral oxygen vacancies was 0.8 eV off."}, "notes": ["Charges from +1 to −1 were calculated, in a supercell of 56 atoms whose images lie 10.4 Å apart. There, at one mean-value k-point, away from Γ, VASP relaxed twelve defect structures with PBEsol, and then, with r²SCAN, the best at each charge that the defect held. A relaxation stops, often at its first step in the second functional, once it is predicted to gain under 4 meV more in the first or 8 meV in the second, and that gain is counted. One that runs out of steps may have up to 50 meV left. The size correction (after Kumagai and Oba) uses a static permittivity of 19.6, from our DFT code's perturbation theory with r²SCAN. That functional gives this crystal a direct gap of only 0.40 eV, so the permittivity is a rough one, from a coarse k-mesh that avoids the points of high symmetry.", "Only the nearest neighbours are listed, so longer bonds may be left out."], "caution": "The crystal's structure or ground state is in some doubt; see the notes after the results.", "values": {"host_band_gap_eV": 0.51, "stable_charges": [1, -1], "transition_levels": [{"charges": "+1/-1", "above_valence_band_eV": 0.39, "below_conduction_band_eV": 0.12}], "formation_energy_with_fermi_level_at_valence_band_top_eV": {"+1": 0.99, "-1": 1.76}, "formation_energy_with_fermi_level_in_mid_gap_eV": 1.24, "growth_for_these_energies": {"favours_the_defect": "most", "chemical_potentials_from_elements_at_0_K_eV": {"Se": -0.73, "P": -0.28}, "in_equilibrium_with": ["elemental Ag", "solid SiP from the Materials Project", "solid Sn₂SiSe₄ (structure by analogy)"]}}, "structure": {"cell": {"a": 10.407}, "sites": [["Ag", "12e", 0.1966, 0, 0], ["Sn", "8c", 0.2053, 0.2053, 0.2053], ["Si", "12d", 0.25, 0.5, 0], ["P", "24g", 0.1257, 0.1257, 0.6266]], "relaxed_in": "r²SCAN", "starting_structure": "a measured one from the Crystallography Open Database"}, "ground_state": {"method": "r²SCAN", "program": "our DFT code", "energy_above_hull_meV_per_atom": 0, "magnetic_order": "none"}, "notes_on_the_results": {"notes": ["Aligned by the mean electrostatic potential, HSE06's valence-band top lies 0.08 eV below r²SCAN's, and its conduction-band bottom 0.06 eV above r²SCAN's, whose gap is 0.36 eV with the supercell's settings. These values leave out spin–orbit coupling, which hardly changes the ground state's gap. Unless it is said below, a deep level stays put while those edges move, so its depth changes by that edge's shift.", "The level (+1/−1) takes more than one electron at once (negative U), and there the charge 0 lies 0.11 eV higher by a hydrogen-like estimate.", "At a charge of +1, it has 2 Si at 2.39 Å, 1 Sn at 2.79 Å and 1 Ag at 2.86 Å, where P had 2 Si at 2.26 Å, 1 Ag at 2.61 Å and 1 Sn at 2.62 Å. At a charge of −1, it has 1 Si at 2.30 Å and 1 Sn at 2.68 Å, where P had 2 Si at 2.26 Å, 1 Ag at 2.61 Å and 1 Sn at 2.62 Å (of which 1 Ag is now 2.81 Å away and 1 Si is now 3.29 Å away), and one Si atom has moved 1.1 Å away from the defect's site.", "The remaining notes are on the crystal's structure and ground state.", "In r²SCAN, a gap as narrow as this crystal's is often half the real one, or less."]}, "run_times": {"this_property": ["Our DFT code, r²SCAN single point (28 atoms, 3×3×3 k-mesh): 10 s on 4 vCPUs (Intel Xeon 6975P-C).", "Our DFT code, HSE06 single point with band energies (28 atoms, 3×3×3 k-mesh, bands at 2 k-points): 2.4 min on 16 vCPUs (AMD EPYC).", "Our DFT code, r²SCAN single point with band energies (28 atoms, 32 k-points, bands at 4 k-points): 20 s on 4 vCPUs (AMD EPYC 9R45).", "Our DFT code, r²SCAN DFPT permittivity and Born charges with their ground state (28 atoms, 3×3×3 k-mesh): 5.4 min on 16 vCPUs (AMD EPYC).", "Our DFT code, r²SCAN DFPT Γ-point phonons with their ground state (28 atoms, 3×3×3 k-mesh): 3.0 min on one H100 GPU.", "pydefect, finite-size charge corrections, 11 runs: 2 to 4 s each on 4 vCPUs (AMD EPYC), summing to 31 s.", "Its runs, timed or not, include those on the perfect crystal, and any on an element, but not those behind its hull of competing phases."]}}